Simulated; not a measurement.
{"step": "IrF6* + H* → IrF5* + HF*", "face": "IrAl(110)", "about": "Part of a network of reactions for the thermal atomic layer deposition of IrAl on itself. The slab was cut from the crystal at rev-vdW-DF2's lattice (a = 3.006 Å), and is 6.5 Å thick, with its lowest 50% of atoms held and Al and Ir outermost. In rev-vdW-DF2 it had the lowest surface energy, by only 1 to 3%, of 8 endings of 5 low-index faces that aren't polar, each in its smallest cell, at chemical potentials midway between those of the film's equilibria with its two neighbouring solids. In rev-vdW-DF2's tests of this slab with Cl, CO and an adatom, a finer k-mesh than the energies' moved an energy of adsorption by up to 0.04 eV (2.2%), a wider cell (where the site was the same) by 0.02 eV (1.0%), and more held layers by 0.08 eV (4.1%), where the percentages are of those energies' mean size.", "method": "Plane-wave PAW DFT in our DFT code. rev-vdW-DF2 made the structures and vibrations, from starts that learned potentials proposed, and r²SCAN+rVV10, optB88-vdW and RPBE are single points on those structures. optB88-vdW is close kin to rev-vdW-DF2, so their agreement shows little, and RPBE has no dispersion, so it binds large fragments too weakly. A star marks what is adsorbed. Each fragment is alone in its cell on a clean face, where a film that grows is crowded and rough. Energies are electronic, with no zero-point energy unless they say so. The slab is Al32Ir32, with its lowest 32 atoms held, in a cell of 1.02 nm² by 25 Å, with a dipole correction. Its k-mesh is 2×2 shifted for structures and 3×3 for energies, which are extrapolated from a Gaussian smearing of 0.2 eV. Each energy had a search for lower electronic states. rev-vdW-DF2's also tested for a magnet, and the other methods have spin only where it found one. Reactants and products are each at their lowest found, and apart, from runs that aren't among those timed here. For a metal complex that any cycle doses, a whole silane, H2, O2, O3 and N2O, that is only among the forms in which it lands from the gas.", "search": "The learned potential PET-MAD began 36 scans and 80 guesses with the bonds half made, and refined the lowest.", "known_errors": ["Against 9 binding energies of H, O and small molecules on Ru, Rh and Ir, derived from measurements, the mean absolute error was 0.33 eV (29% of the mean size) in rev-vdW-DF2, 0.49 (43%) in r²SCAN+rVV10, 0.33 (29%) in optB88-vdW and 0.29 (25%) in RPBE. In rev-vdW-DF2, all of them were too strong. RPBE's error is mostly that of NH₃ and two alkanes, which it binds too weakly or not at all. In rev-vdW-DF2, 7 differences between them of over 0.2 eV (0.61 on average) were 25% off, and 100% had the right sign. So rev-vdW-DF2 missed our pass mark (0.2 eV and 25%, with differences under 50% off and 85% right in sign). Trends between faces are barely tested. No measured case had a halogen, a precursor or a large ligand, or was on Mo or a compound.", "In all 26 whole reactions that were checked against tabulated enthalpies (of metal halides, carbonyls and RuO₄), all four methods put the way from the gaseous precursor to the film too far uphill, by a mean 1.6 to 1.9 eV a molecule (47% to 57% of the mean size). Their spread doesn't show this error, and how it's shared among the steps is unknown.", "A random 162 steps were searched again on PET-MAD alone, about three times as hard and from another seed. In rev-vdW-DF2 its top was over 0.1 eV lower (about 14% of a typical barrier) in 24, and that much higher in 11. Only 10 of the lower ones were converged saddles that lead to the products, and those were at most 0.5 eV lower.", "As a test of the program alone, VASP made r²SCAN+rVV10 single points on the same structures for 1099 steps of smaller fragments without spin. Its barriers differed from our DFT code's by a mean 0.004 eV (0.6% of their mean size), and by at most 0.03."], "outcome": "Its barrier is unknown, which doesn't show that the step is slow. The search with the potential found no path from these reactants to these products.", "reaction_energy_eV": {"rev-vdW-DF2": -1.11, "r²SCAN+rVV10": -0.84, "optB88-vdW": -0.98, "RPBE": -1.38, "range": "0.54 eV, 50% of their mean size (0.27 eV without RPBE)", "signs": "agree"}, "notes": ["IrF6* is taken as it lands from the gas, with no full bond from its Ir to the slab. A form with one may be much lower, and may be the one in which it lands on another face."], "doubts": ["Some of these results are doubtful; see the notes after them."], "notes_on_the_results": {"doubts": ["IrF6* moves an atom of the slab by 1.48 Å, so it doesn't simply lie on the face as that was cut."]}, "run_times": ["a search for a fragment's poses with the learned potential PET-MAD (71 atoms): 830 s on 16 vCPUs (AMD EPYC).", "a search for a step's saddles with the learned potential PET-MAD (72 atoms): 767 s on 16 vCPUs (AMD EPYC)."]}